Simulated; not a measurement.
{"formula": "Cs3Cd(NO3)I4", "space_group": "Pnma", "property": "refractive index and optical absorption", "method": {"name": "r²SCAN+rVV10 by independent particles, moved to HSE06's gap, without excitons, local fields, phonons or spin–orbit coupling", "program": "dft", "known_error": "In our tests on 54 crystals with direct gaps over 1.2 eV, it missed the refractive index measured below the gap by 3% on average, while Abbe numbers were about a quarter too high, and absorption near the edge was often only half the measured."}, "notes": ["If p, d or f levels of I form a band edge, spin–orbit coupling mixes them, which can brighten a weak or forbidden transition, though not one that parity forbids, and can shrink the spread between polarisations.", "The remaining notes are on the crystal's structure and ground state.", "The gap in r²SCAN+rVV10 is typically 20 to 30% too narrow, by our tests.", "With spin–orbit coupling a gap in r²SCAN+rVV10 is usually too narrow, so it needn't be nearer the real one than the gap without."], "caution": "Some of these results are doubtful; see the notes after them.", "values": {"refractive_index_at_long_wavelengths": 1.82, "electronic_permittivity": 3.3, "refractive_index_at_589_nm": 1.86, "refractive_index_at_589_nm_by_polarisation": {"along a": 1.86, "along b": 1.89, "along c": 1.83}, "birefringence_at_long_wavelengths": 0.056, "birefringence_at_589_nm": 0.062, "abbe_number": 24, "onset_of_direct_absorption_at_1_per_μm_eV": 4.26, "onset_above_band_gap_eV": 0.02, "onset_of_direct_absorption_at_10_per_μm_eV": 4.69, "direct_absorption_at_589_nm_per_μm": 0, "efficiency_of_an_ideal_solar_cell_0.5_μm_thick_by_direct_absorption_percent": 0.0}, "structure": {"cell": {"a": 10.009, "b": 11.747, "c": 14.175}, "sites": [["Cs", "4c", 0.0605, 0.25, 0.0569], ["Cs", "8d", 0.0949, 0.0113, 0.3185], ["Cd", "4c", 0.1744, 0.25, 0.598], ["N", "4c", 0.3135, 0.25, 0.2715], ["I", "4c", 0.1185, 0.25, 0.7902], ["I", "4c", 0.4434, 0.25, 0.0135], ["I", "8d", 0.1971, 0.5476, 0.0535], ["O", "4c", 0.1931, 0.25, 0.2463], ["O", "8d", 0.1274, 0.6573, 0.7849]], "relaxed_in": "r²SCAN+rVV10", "starting_structure": "a calculated one from the Materials Cloud three-dimensional crystals database, as copied in the data set Massive Atomic Diversity"}, "ground_state": {"method": "r²SCAN+rVV10", "program": "dft", "energy_above_hull_meV_per_atom": 0, "magnetic_order": "none"}, "notes_on_the_results": {"notes": ["Every transition is moved up by 0.61 eV, which makes the least direct gap 4.23 eV, as in HSE06. That is also its band gap.", "The transition across r²SCAN+rVV10's least direct gap, at Γ, is forbidden or nearly so: its Kane energy 2|p|²/m is under 0.01 eV. The first transition at that point whose mean Kane energy is 1 eV or more lies 0.05 eV higher.", "Some polarisation reaches 1 per μm at 4.24 eV, and at 4.52 eV all of them do, a spread of 0.29 eV. By axis, it is first reached at 4.24 eV along a, 4.34 eV along b and 4.52 eV along c.", "Up to 11 eV, the mean ε₂, smoothed by 0.1 eV, has peaks of 1.8 at 5.0 eV, 5.8 at 6.3 eV and 4.6 at 7.9 eV.", "Spin–orbit coupling, which is left out, narrows the least direct gap by 0.28 eV, and may move the onsets by as much.", "The onsets share the error of HSE06's gap. In our tests on crystals other than halides to which it gave 4 to 6 eV, HSE06 missed 14 measured band gaps by 0.4 eV on average, nearly always too narrow, and 28 edges of absorption by as much, either way.", "The remaining notes are on the crystal's structure and ground state.", "The ground state's band edges weren't searched for again with spin–orbit coupling, so its gap with that may be too wide."]}, "run_times": {"this_property": ["HSE06 single point with band energies (48 atoms, 4 k-points, bands at 3 k-points): 1.9 min on 32 vCPUs (Intel Xeon).", "r²SCAN+rVV10 single point with independent-particle optics (48 atoms, 12 k-points, 558 bands, k·p interpolation between the k-points): 2.6 min on 16 vCPUs (Intel Xeon).", "r²SCAN+rVV10 single point with independent-particle optics (48 atoms, 12 k-points, 1 k-point for the optics, 131 empty bands): 97 s on 16 vCPUs (Intel Xeon).", "Together these used 2.1 vCPU-hours."]}}